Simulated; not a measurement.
{"formula": "Ag2MgPdF6", "space_group": "C2/m", "property": "phonon spectrum", "method": {"name": "harmonic phonons by finite displacements in r²SCAN", "program": "Our DFT code for the forces and phonopy 4.13 for the interpolation, with our own scripts for the force constants and sums", "known_error": "In our tests of r²SCAN, 11 of 136 crystals with a measured structure had an imaginary mode, and in 7 crystals whose lowest mode was at 20i to 73i cm⁻¹, VASP's lay within 9 cm⁻¹ of it."}, "notes": ["The force constants are from frozen waves at 6 distinct wavevectors, on a superlattice that is at least 9 Å across.", "The LO–TO splitting is from Born charges and ε∞ found by perturbation theory in our DFT code with r²SCAN.", "The optical frequencies at Γ are without the shift of the longitudinal modes.", "The zone's boundary is listed only where a wave doubles the cell.", "The dispersion's lines are in the reciprocal axes of the conventional cell, and run from Γ up to the wave that doubles the primitive cell. A point with * is interpolated, which is least sure for the lowest branches, and can make a real mode imaginary. At ζ = 0 the longitudinal modes have their shift for that direction. On a superlattice under 10 Å across, a low mode with * can be off by half or more, as one was in our test of HfVGe.", "A negative frequency is an imaginary one.", "Wavevectors q are in the reciprocal axes of the conventional cell.", "The remaining notes are on the crystal's structure and ground state.", "r²SCAN puts Cu's and Ag's filled d levels too high, so such a compound's gap is typically 1 to 2 eV too narrow, and can close."], "caution": "Some of these results are doubtful; see the notes after them.", "values": {"has_imaginary_modes": true, "most_imaginary_frequency_cm-1": -33, "most_imaginary_at": "q = (1, 0, 0)", "highest_frequency_cm-1": 595, "optical_frequencies_at_gamma_cm-1": [37, 44, 68, 80, 101, 104, 116, 120, 133, 142, 148, 226, 227, 229, 237, 247, 265, 276, 288, 375, 393, 394, 470, 502, 535, 546, 549], "highest_longitudinal_frequency_at_gamma_cm-1": 595, "frequencies_at_zone_boundary_cm-1": {"q = (1, 0, 0)": [-33, 48, 60, 69, 75, 77, 80, 94, 110, 111, 123, 133, 148, 176, 211, 228, 233, 235, 246, 251, 274, 275, 377, 402, 410, 468, 525, 537, 544, 561], "q = (0, 0, 1/2)": [-3, 31, 36, 55, 83, 90, 90, 92, 104, 117, 121, 129, 146, 167, 186, 212, 221, 239, 273, 275, 293, 328, 342, 372, 392, 488, 521, 528, 554, 583], "q = (1/2, 1/2, 0)": [13, 51, 56, 64, 77, 83, 94, 101, 120, 124, 137, 142, 162, 167, 200, 220, 228, 232, 255, 258, 292, 312, 355, 371, 394, 495, 518, 526, 550, 578], "q = (1, 0, 1/2)": [41, 42, 67, 75, 82, 83, 94, 99, 108, 108, 109, 138, 140, 162, 191, 206, 229, 251, 268, 280, 282, 329, 346, 391, 396, 488, 495, 526, 556, 568], "q = (1/2, 1/2, 1/2)": [47, 50, 52, 56, 82, 82, 96, 106, 106, 117, 146, 159, 159, 163, 181, 192, 238, 244, 253, 268, 272, 291, 385, 388, 396, 503, 518, 524, 534, 557]}, "dispersion_cm-1": {"(ζ, 0, 0)": {"ζ = 0": [0, 0, 0, 37, 44, 68, 80, 101, 108, 116, 120, 141, 148, 154, 226, 227, 229, 238, 247, 266, 276, 288, 375, 393, 398, 470, 534, 535, 546, 565], "ζ = 1/2*": [-29, 39, 40, 56, 61, 76, 79, 97, 100, 115, 129, 135, 151, 161, 218, 230, 230, 238, 246, 259, 274, 283, 376, 398, 400, 469, 530, 536, 546, 563], "ζ = 11/12*": [-33, 48, 60, 67, 76, 77, 81, 94, 103, 116, 123, 133, 148, 176, 211, 228, 233, 236, 246, 251, 274, 275, 377, 402, 409, 468, 525, 537, 544, 561], "ζ = 1": [-33, 48, 60, 69, 75, 77, 80, 94, 110, 111, 123, 133, 148, 176, 211, 228, 233, 235, 246, 251, 274, 275, 377, 402, 410, 468, 525, 537, 544, 561]}, "(0, ζ, 0)": {"ζ = 0": [0, 0, 0, 37, 68, 80, 86, 101, 104, 116, 133, 142, 143, 148, 226, 227, 231, 237, 265, 273, 276, 288, 393, 394, 397, 470, 502, 546, 549, 587], "ζ = 1/2*": [12, 47, 59, 62, 80, 91, 92, 103, 116, 122, 137, 141, 160, 167, 203, 221, 231, 232, 251, 256, 293, 310, 361, 365, 401, 493, 519, 527, 546, 581], "ζ = 1": [-33, 48, 60, 69, 75, 77, 80, 94, 110, 111, 123, 133, 148, 176, 211, 228, 233, 235, 246, 251, 274, 275, 377, 402, 410, 468, 525, 537, 544, 561]}, "(0, 0, ζ)": {"ζ = 0": [0, 0, 0, 37, 44, 68, 80, 101, 112, 116, 120, 134, 146, 148, 226, 227, 229, 237, 247, 267, 288, 302, 375, 393, 403, 470, 518, 535, 546, 589], "ζ = 5/24*": [-15, 21, 43, 56, 71, 75, 82, 94, 100, 113, 119, 121, 140, 175, 196, 208, 234, 256, 259, 266, 288, 309, 364, 385, 400, 476, 519, 533, 549, 587], "ζ = 1/4*": [-14, 25, 46, 59, 67, 86, 86, 93, 97, 113, 119, 121, 140, 178, 190, 207, 232, 257, 262, 265, 288, 312, 360, 382, 399, 478, 520, 532, 550, 587], "ζ = 1/2": [-3, 31, 36, 55, 83, 90, 90, 92, 104, 117, 121, 129, 146, 167, 186, 212, 221, 239, 273, 275, 293, 328, 342, 372, 392, 488, 521, 528, 554, 583]}}, "density_of_states": {"bin_width_cm-1": 40, "percent_of_modes": [3, 14, 15, 11, 6, 8, 10, 6, 1, 8, 1, 1, 6, 8, 3], "percent_imaginary": 0.3}, "mean_frequency_cm-1": null, "zero_point_energy_meV_per_atom": null, "vibrational_entropy_J_per_K_mol_atoms": null, "isochoric_heat_capacity_J_per_K_mol_atoms": null}, "structure": {"cell": {"a": 10.553, "b": 5.428, "c": 4.789, "beta": 106.04}, "sites": [["Ag", "4i", 0.282, 0, 0.7692], ["Mg", "2a", 0, 0, 0], ["Pd", "2d", 0, 0.5, 0.5], ["F", "4i", 0.1695, 0, 0.2862], ["F", "8j", 0.0799, 0.2562, 0.8008]], "relaxed_in": "r²SCAN", "starting_structure": "a calculated one from the Alexandria database"}, "ground_state": {"method": "r²SCAN", "program": "our DFT code", "energy_above_hull_meV_per_atom": 29, "magnetic_order": "none"}, "notes_on_the_results": {"notes": ["There are imaginary modes at 2 of the 6 wavevectors that were calculated. The lowest calculated mode is 33i cm⁻¹ at the zone-boundary point q = (1, 0, 0). It has 60% of its kinetic energy on Ag and 40% on F, and moves the atoms mostly along b. F moves furthest. So the crystal would distort at 0 K, unless zero-point motion prevents it. Heat can make such a structure stable, which harmonic phonons can't show.", "The sums over the modes don't count as values, since they need every mode to be real. With every imaginary mode, which is 0.3% of all, taken as a real one of the same size, the sums over the zone give a mean frequency of 238 cm⁻¹, a zero-point energy of 44.2 meV per atom, and at 298 K an entropy of 30.5 and a heat capacity of 21.7 J/(K·mol of atoms). The lowest gap in the spectrum runs from 329 to 342 cm⁻¹."]}, "run_times": {"this_property": ["Our DFT code, r²SCAN single point, 23 runs (10 atoms, 192 k-points): 17 to 45 s each on 4 vCPUs (AMD EPYC), summing to 11 min.", "Our DFT code, r²SCAN single point, 62 runs (20 atoms, 96 k-points): 14 to 24 s each on 16 vCPUs (AMD EPYC), summing to 18 min.", "Our DFT code, r²SCAN DFPT permittivity and Born charges with their ground state (10 atoms, 120 k-points, further k-points of its own for the field's response): 17 s on 16 vCPUs (AMD EPYC).", "phonopy, phonon spectrum and thermal properties from given force constants (10 atoms): 5 s on 4 vCPUs (AMD EPYC).", "phonopy, phonon density of states from given force constants (10 atoms): 2 s on 4 vCPUs (AMD EPYC).", "phonopy, phonon dispersion from given force constants (10 atoms): 2 s on 4 vCPUs (AMD EPYC).", "Together these used 5.6 vCPU-hours."]}}